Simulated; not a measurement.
{"formula": "Al4(P2S6)3", "space_group": "C2", "property": "spontaneous polarisation and its reversal", "method": {"name": "r²SCAN+rVV10, by the Berry phase along a path from a relaxed non-polar structure, at 0 K", "program": "The DFT code, with our own scripts for that structure, the path, the branch and the barrier", "known_error": "No measurement tests this route's polarisation, but those of 22 ferroelectric phases were typically 28% from the measured ones in our tests."}, "notes": ["The polarisation by this route is the change from the reference, a non-polar structure halfway to the reversed crystal, on the one branch that the Berry phase follows over 10 points of a path from there to the crystal, which are interpolated and not relaxed. It is the charge that this route carries, and one that moves other atoms, or turns whole molecules, can give another size or the opposite sign.", "The reference was relaxed with its symmetry held, and is given with its own axes, origin and order of sites.", "The ideal field comes from the path's steepest slope of the energy against the polarisation, with the whole crystal turning over at once. Real crystals switch at far lower fields, by moving the walls between domains, if they don't break down first.", "Of six far references that were found, DFT was given only the two that a learned potential, PET-OMat, chose after relaxing each itself. No value here is the potential's.", "The search can miss a real ferroelectric, as in our tests it did NaNO₂, which reverses by turning its groups.", "The remaining notes are on the crystal's structure and ground state.", "The gap in r²SCAN+rVV10 is typically 20 to 30% too narrow, by our tests."], "caution": "Some of these results are doubtful; see the notes after them.", "values": {"spontaneous_polarisation_μC_per_cm2": null, "switching_barrier_upper_bound_meV_per_atom": 76.7, "polar_well_depth_upper_bound_meV_per_atom": 54.0, "ideal_switching_field_upper_bound_MV_per_cm": 99.3, "polarisation_by_this_route_μC_per_cm2": 14.0, "its_components_along_the_axes_μC_per_cm2": {"b": 14.0}, "quanta_between_branches_μC_per_cm2": {"b": 28.4}, "shifts_along_the_polarisation_Å": {"Al1": 0.84, "Al2": 0.03, "Al3": 0.41, "P1": 0.06, "P2": -0.1, "P3": 0.04, "S1": 0.0, "S2": -0.04, "S3": 0.05, "S4": 0.06, "S5": -0.16, "S6": -0.06, "S7": 0.13, "S8": -0.08, "S9": 0.1}, "reference_band_gap_eV": 2.12, "reference_energy_above_the_crystal_meV_per_atom": 54.0, "reference_structure": {"space_group": "P-1", "cell": {"a": 6.954, "b": 10.096, "c": 10.148, "alpha": 118.28, "beta": 107.96, "gamma": 90.26}, "sites": [["Al", "2i", 0.005, 0.3293, 0.3295], ["Al", "2i", 0.0231, 0.8267, 0.1823], ["P", "2i", 0.1461, 0.6932, 0.3673], ["P", "2i", 0.1657, 0.0334, 0.0344], ["P", "2i", 0.1886, 0.3719, 0.7041], ["S", "2i", 0.1891, 0.9459, 0.814], ["S", "2i", 0.1928, 0.2643, 0.1311], ["S", "2i", 0.1958, 0.6106, 0.1604], ["S", "2i", 0.199, 0.921, 0.4677], ["S", "2i", 0.2352, 0.5929, 0.5061], ["S", "2i", 0.2503, 0.605, 0.8311], ["S", "2i", 0.2563, 0.2695, 0.4996], ["S", "2i", 0.3021, 0.2802, 0.8437], ["S", "2i", 0.3073, 0.9506, 0.1755]]}}, "structure": {"cell": {"a": 17.579, "b": 10.152, "c": 6.72, "beta": 106.93}, "sites": [["Al", "2a", 0, 0, 0], ["Al", "2a", 0, 0.3489, 0], ["Al", "4c", 0.1741, 0.5222, 0.0011], ["P", "4c", 0.015, 0.6827, 0.1686], ["P", "4c", 0.1462, 0.1757, 0.8327], ["P", "4c", 0.1881, 0.1874, 0.1693], ["S", "4c", 0.08, 0.8466, 0.2535], ["S", "4c", 0.0773, 0.0158, 0.7556], ["S", "4c", 0.0784, 0.1773, 0.2327], ["S", "4c", 0.0853, 0.5127, 0.2326], ["S", "4c", 0.087, 0.6712, 0.7557], ["S", "4c", 0.0859, 0.3555, 0.7675], ["S", "4c", 0.246, 0.3584, 0.2469], ["S", "4c", 0.2467, 0.1782, 0.7478], ["S", "4c", 0.2485, 0.5214, 0.7483]], "relaxed_in": "r²SCAN+rVV10", "starting_structure": "a calculated one from the Materials Project"}, "ground_state": {"method": "r²SCAN+rVV10", "program": "dft", "energy_above_hull_meV_per_atom": 0, "magnetic_order": "none"}, "notes_on_the_results": {"notes": ["The polarisation is given as this route's and not as the crystal's, since only long routes were found, and those can differ widely in the charge that they carry.", "The shifts of the crystal's sites run from the reference to the crystal, and are measured from the mean of the S atoms. The largest shift in any direction is 1.63 Å, of Al.", "The path has a hump, 56% of the way from the crystal to the reference. It may be far smaller or absent on a better path, and another route could be easier. Without the hump, the barrier would be the reference's own height.", "The path has a gap at every point that was calculated.", "Another reference, in space group P-1, lies 96.8 meV per atom above the crystal. Its unrelaxed path's barrier is 96.8 meV per atom. By that route the polarisation would be 7.2 μC/cm² along −b, since other atoms end in other places, and so more or less charge is carried across the crystal.", "The search found only far references, which take a large shear, or a shift of over 1.2 Å for some atom or 0.56 Å as a root mean square. A real crystal may well not switch by so long a route."]}, "run_times": {"this_property": ["The learned potential PET-OMat, screening of polarisation-switching paths (28 atoms, 6 paths): 40 s on 4 vCPUs (AMD EPYC).", "r²SCAN+rVV10 relaxation, 5 runs (28 atoms): from 10 s (24 k-points, 2 steps) to 32 s (24 k-points, 13 steps) on 16 vCPUs (AMD EPYC), summing to 2.0 min.", "r²SCAN+rVV10 single point with band energies, 4 runs (28 atoms, 24 k-points): from 12 s (bands at 7 k-points) to 17 s (bands at 76 k-points) on 16 vCPUs (AMD EPYC), summing to 59 s.", "r²SCAN+rVV10 single point with Berry-phase polarisation, 19 runs (28 atoms, 80 k-points): 80 s to 2.5 min each on 16 vCPUs (AMD EPYC), summing to 38 min.", "Together these used 11 vCPU-hours."]}}